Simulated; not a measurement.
{"formula": "Tm6CoBi2", "space_group": "P-62m", "property": "electric field gradients and quadrupole couplings", "method": {"name": "r²SCAN+rVV10", "program": "our DFT code", "known_error": "In our tests on 74 crystals, none a known magnet or with a U, 83 quadrupole couplings lay typically 10% from the measured ones, but small ones can be far off, and in four salts with nearly degenerate d orbitals Fe's Mössbauer splittings were mostly 1.6 to 3 times too large."}, "notes": ["The gradients are for atoms at rest. Vzz is the tensor's principal value of largest size. A coupling is the size of eQVzz/h, for the isotope's tabulated quadrupole moment Q (Stone, IAEA, INDC(NDS)-0833, 2021, and for Bi arXiv:2503.19488). A site's number counts its element's sites in the structure's order. The gradients are calculated with harder PAW data than usual, which can change the gradients at elements other than Bi by about a tenth.", "Spin–orbit coupling is left out, which can move the gradients at and beside Bi. In our tests it moved some heavy elements' by next to nothing, and Bi's in Bi₂Se₃ by over half.", "The gradients are those of the magnetic state, whose order, uneven filling of the orbitals or slight distortion can give a site a gradient or an asymmetry that the structure's symmetry forbids. Where it makes a site's atoms differ, the largest is given. An NQR line leaves out the hyperfine field of that order, which would split it.", "In our tests on five metals of lanthanides with 4f in the core, each relaxed in both codes, our DFT code's and VASP's gradients at atoms other than the lanthanide and Pt differed by up to a quarter, and small ones and their asymmetries by more.", "Any hyperfine field from the 4f moments of Tm is left out.", "The remaining notes are on the crystal's structure and ground state.", "Tm is calculated as trivalent, with its 4f electrons held in the core, so their moment and levels are left out. Its PAW file is pslibrary's, regenerated with an added f projector that was set by agreement with VASP.", "r²SCAN puts the magnetic metals Cr, Fe and Co too low in energy beside many of their compounds, so one that has been made can seem unstable, most of all where that element is among its competing phases.", "The ground state's values with spin–orbit coupling are our DFT code's without it, plus the changes that VASP finds in r²SCAN, since our DFT code can't add it with our PAW files that hold 4f electrons in the core.", "r²SCAN+rVV10 can give a metal moments that are too large, or that the real one lacks, and can choose the wrong order."], "caution": "Some of these results are doubtful; see the notes after them.", "values": {"sites": {"Tm1": {"Vzz_1e21_V_per_m2": null}, "Tm2": {"Vzz_1e21_V_per_m2": null}, "Co": {"Vzz_1e21_V_per_m2": 3.23, "asymmetry": 0.0, "isotope": "59Co", "quadrupole_coupling_size_MHz": 32.8, "highest_NQR_line_MHz": 7.03}, "Bi": {"Vzz_1e21_V_per_m2": -6.31, "asymmetry": 0.0, "Vzz_axis": "along c", "isotope": "209Bi", "quadrupole_coupling_size_MHz": 64.4, "highest_NQR_line_MHz": 10.7}}}, "structure": {"cell": {"a": 8.149, "c": 4.06}, "sites": [["Tm", "3f", 0.3906, 0, 0], ["Tm", "3g", 0.766, 0, 0.5], ["Co", "1a", 0, 0, 0], ["Bi", "2d", "1/3", "2/3", 0.5]], "relaxed_in": "r²SCAN+rVV10", "starting_structure": "a calculated one from the Materials Project"}, "ground_state": {"method": "r²SCAN+rVV10", "program": "our DFT code", "energy_above_hull_meV_per_atom": 6, "magnetic_order_without_4f_moments": "ferromagnetic"}, "notes_on_the_results": {"notes": ["In 10²¹ V/m², Vzz comes out as −7.67 (asymmetry 0.84) at Tm1 and −7.84 (asymmetry 0.52) at Tm2. That isn't given as a value, since the 4f electrons are frozen as a round shell, which leaves out their own gradient.", "By Löwdin's projections, Bi's p orbital along the axis of Vzz holds 1.29 electrons, and the two across it 1.28 each on average. These counts move charge from anions to cations, so they compare only between sites with like neighbours, and to about 0.03 electron. In our tests an imbalance of under 0.2 electron followed the gradient poorly.", "At Co, a coarser mesh of k-points may change the gradient by up to a quarter, or by 0.04 × 10²¹ V/m² where it is small.", "Where the asymmetry is near 1, Vzz's sign and axis say little."]}, "run_times": {"this_property": ["Our DFT code, r²SCAN+rVV10 single point with electric field gradients, 2 runs (9 atoms, spin-polarised, 800 eV cutoff): 3.2 min (2,000 k-points) and 3.8 min (1,024 k-points) on 16 vCPUs (AMD EPYC).", "Our DFT code, r²SCAN+rVV10 single point (9 atoms, 432 k-points, spin-polarised): 66 s on 16 vCPUs (AMD EPYC).", "Together these used 2.2 vCPU-hours."]}}